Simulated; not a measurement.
{"property": "formation energy and charge levels of a defect in a 2D semiconductor or insulator", "host": "monolayer MoTe₂ (2H)", "formula": "MoTe2", "defect": "the atoms of O₂ on a site of Te", "symbol": "O₂_Te", "series": ["Groups on a site of Te, in monolayer MoTe₂, with what is put in changing", "Monolayers with O₂ on the site of an anion, with the host changing"], "method": "Plane-wave PAW DFT in our DFT code, on a free-standing monolayer that repeats only in its plane, with no symmetry and no vibrations. r²SCAN+rVV10 made 94 rough relaxations in a cell of 36 sites at one k-point, from different sites, remade bonds, random moves and net spins, and from the lowest neutral shapes among 120 relaxations in the learned potential PET-MAD and in another. r²SCAN+rVV10 relaxed the lowest few at each charge in the main cell of 108 sites at Γ, and HSE06, which has no dispersion here, relaxed the lowest few of those, and each charge's shape at the next. r²SCAN+rVV10 also tried HSE06's lowest. rev-vdW-DF2 relaxed only r²SCAN+rVV10's lowest, or failing that HSE06's. Each of these three functionals has its own lattice, which is held. Forces were brought under 0.025 eV/Å. The charges from −2 to +2 were tried. The screened hybrid is a single point on HSE06's structure. It is r²SCAN with a share of exact exchange that follows the sheet's calculated screening, from 5% at short range to 100% at long range. Spin–orbit coupling is only in the values that name it, which are single points with any moment along the normal. Each listed charge's lowest state in the main cell was tested by our DFT code's search for lower electronic states. A charged cell is corrected to a lone defect by our own form of the dielectric-slab correction (after Komsa and others, Phys. Rev. X 4, 031044), with r²SCAN+rVV10's static polarisabilities and the far atoms' potentials.", "lab_check_and_known_error": "This kind missed its lab check for levels, sites and ionisation energies, and passed it for the type of doping. The levels were measured by tunnelling in Mo and W dichalcogenides on substrates, while these sheets are free, and are themselves uncertain by 0.1 to 0.35 eV. With spin–orbit shifts added, HSE06's one-electron levels missed 21 measured depths by 0.30 eV on average (14% of the gap, against a mark of 10%), mostly by being shallower, and ordered 87% of clearly different pairs rightly. Its charge transition levels missed 12 by 0.29 eV (15%), the screened hybrid's by 0.27 (14%), and both ordered only 55% rightly. HSE06 had the measured type of doping in 24 of 26 cases, and the site, shape or spin in 10 of 14, some of them measured on thicker crystals, and two hosts' ionisation energies missed by 3% on average. Before doubtful measurements were set aside those were 25 of 29, 10 of 15 and, for three hosts, 6%. No formation energy was checked against a measurement. In r²SCAN+rVV10, and mostly in Mo and W dichalcogenides, a cell about twice as large moved formation energies and levels by 0.02 eV on average (under 1% of the mean energy or gap), though a shallow carrier's can move by 0.2. In that functional VASP repeated 49 formation energies to 0.02 eV on average (0.7% of their mean size), and 99 levels to under 0.01 eV (0.3% of the gap). In 59 cases from across this kind, a search with three times the starts found an HSE06 state that was over 0.1 eV lower (4% of a typical gap) at 10 of 195 charges, by up to 0.85 eV, though at none in a Mo or W dichalcogenide.", "definitions": "A defect counts as named while its guests stay near their sites and no other atom leaves its own by most of a bond. Other defects of the same atoms, such as swaps, weren't searched in full. Charge transition levels are thermodynamic, between the lowest shapes and spins found at each charge, and include the weakly screened energy of charging a sheet in vacuum. Of the band gaps, only the screened hybrid's and G₀W₀'s have that energy too, so a level just beyond another method's edge (a negative depth) can be inside a free sheet's gap. The screened hybrid's depths can be a few tenths of an eV too large, as its gap is mostly wider than G₀W₀'s and lacks spin–orbit coupling. A substrate or a dielectric would narrow the gap, and make donors and acceptors shallower. A carrier spreads over the cell if its mean weight on the outer half of the atoms is over 60% of that on all. A charge that is only such a carrier isn't counted, and a method that doesn't hold a charge has no value for its levels. A defect that is positive at mid-gap acts as a donor, and one that is negative as an acceptor, while a neutral one may still be a deep trap. There two charges are given where a level lies within 0.1 eV, and a neutral defect's spread carrier counts as given up. The screening length is 2π times the in-plane polarisability. One-electron levels are Kohn–Sham eigenvalues above that method's valence band, aligned by the far atoms with no charge correction. They're among the ten bands on either side of the last filled one, less those that spread over the cell. Without spin or spin–orbit coupling each holds two electrons. HSE06's solid reservoirs have r²SCAN+rVV10's cells, which are scaled to its own minimum unless they hold layers, chains or molecules. In a limit that is rich in one of the host's elements, the monolayer sets the other's, and no further compound is considered. A method in which the monolayer is unstable against its elements has no such limits. Heights count from the bent sheet, and nearest atoms are in Å from the defect's middle, with z along the normal. Moments are Hirshfeld's. A small v is a vacancy.", "notes": ["O₂_Te(-1) has opposed moments in HSE06, which favours them, so it may be a broken-symmetry stand-in for the true spin state. Its largest moment is 0.9 μB there, and 0.8 in r²SCAN+rVV10.", "O₂_Te(-2) has another spin within 0.05 eV in HSE06, so its spin is undecided.", "O₂_Te(-2) has opposed moments in HSE06, which favours them, so it may be a broken-symmetry stand-in for the true spin state. Its largest moment is 0.9 μB there, and 0.8 in r²SCAN+rVV10.", "In HSE06 the level to the charge +2 lies well inside the valence band, and isn't listed.", "In the screened hybrid the charge +1 is stable over less than 0.15 eV, which is within the method's error."], "host_values": {"lattice_constants_Å": {"HSE06": [3.512], "r²SCAN+rVV10": [3.54], "rev-vdW-DF2": [3.538]}, "bonds_in_HSE06_Å": {"Mo–Te": [2.7]}, "band_gap_eV": {"HSE06": 1.57, "screened hybrid": 1.9, "r²SCAN+rVV10": 1.17, "rev-vdW-DF2": 1.11, "r²SCAN+rVV10 with spin–orbit coupling": 1.04, "G₀W₀ from r²SCAN, on HSE06's structure": 1.67}, "valence_band_from_the_vacuum_eV": {"HSE06": -5.22, "screened hybrid": -5.4, "r²SCAN+rVV10": -5.08, "rev-vdW-DF2": -5.08, "r²SCAN+rVV10 with spin–orbit coupling": -4.95}, "static_screening_length_in_r²SCAN+rVV10_Å": 67.6, "carriers_trapped_by_the_perfect_sheet": {"about": "In the same cells and methods, the sheet with no defect was searched for a pair of holes or of electrons that traps itself, from joined atoms and broken bonds, and in HSE06 for a single carrier, from a few distortions. A positive depth means that they are lower trapped than in the band, and a negative one that the state is metastable. No barrier to trapping was calculated, and none of this was checked against a measurement.", "states": [{"carriers": "an electron", "structure_in_HSE06": "No bond is made or broken. The largest moment is 0.78 μB, on Mo.", "transition": "(0/-1)", "below_the_conduction_band_eV": {"HSE06": -0.06, "screened hybrid": 0.02}}, {"carriers": "two electrons", "structure_in_HSE06": "No bond is made or broken. The largest moment is 0.80 μB, on Mo.", "transition": "(0/-2)", "below_the_conduction_band_eV": {"HSE06": -0.33, "screened hybrid": -0.24}}]}, "formation_energy_eV_per_formula_unit": {"HSE06": -1.0, "r²SCAN+rVV10": -0.66, "rev-vdW-DF2": -0.53}}, "formation_energy_when_neutral_eV": {"from O₂ gas and solid Te (P3_121)": {"HSE06": -1.67, "r²SCAN+rVV10": -2.66, "rev-vdW-DF2": -2.87}, "on the two limits": "They are lower bounds, since a guest's own compounds with the host's elements may form first, which can raise them by several eV.", "Mo-rich, with O from O₂ gas": {"HSE06": -2.17, "r²SCAN+rVV10": -2.99, "rev-vdW-DF2": -3.13}, "Te-rich, with O from O₂ gas": {"HSE06": -1.67, "r²SCAN+rVV10": -2.66, "rev-vdW-DF2": -2.87}}, "charge_with_the_Fermi_level_at_mid_gap": {"HSE06": "0", "screened hybrid": "0", "r²SCAN+rVV10": "0", "rev-vdW-DF2": "0"}, "charges_stable_within_the_gap": {"HSE06": [0, -1], "screened hybrid": [1, 0, -1]}, "charge_transition_levels": [{"transition": "(+1/0)", "from_the_vacuum_eV": {"HSE06": -5.33, "screened hybrid": -5.3, "r²SCAN+rVV10": -5.29, "rev-vdW-DF2": -5.3, "r²SCAN+rVV10 with spin–orbit coupling": -5.22}, "above_the_valence_band_eV": {"HSE06": -0.11, "screened hybrid": 0.1, "r²SCAN+rVV10": -0.21, "rev-vdW-DF2": -0.22, "r²SCAN+rVV10 with spin–orbit coupling": -0.27}, "below_the_conduction_band_eV": {"HSE06": 1.68, "screened hybrid": 1.8, "r²SCAN+rVV10": 1.38, "rev-vdW-DF2": 1.32, "r²SCAN+rVV10 with spin–orbit coupling": 1.31}}, {"transition": "(0/-1)", "from_the_vacuum_eV": {"HSE06": -3.89, "screened hybrid": -3.76, "r²SCAN+rVV10": -3.82, "rev-vdW-DF2": -3.82, "r²SCAN+rVV10 with spin–orbit coupling": -3.81}, "above_the_valence_band_eV": {"HSE06": 1.32, "screened hybrid": 1.64, "r²SCAN+rVV10": 1.25, "rev-vdW-DF2": 1.26, "r²SCAN+rVV10 with spin–orbit coupling": 1.14}, "below_the_conduction_band_eV": {"HSE06": 0.25, "screened hybrid": 0.26, "r²SCAN+rVV10": -0.08, "rev-vdW-DF2": -0.15, "r²SCAN+rVV10 with spin–orbit coupling": -0.1}}, {"transition": "(-1/-2)", "from_the_vacuum_eV": {"HSE06": -3.32, "screened hybrid": -3.22, "r²SCAN+rVV10": -3.28, "r²SCAN+rVV10 with spin–orbit coupling": -3.26}, "above_the_valence_band_eV": {"HSE06": 1.9, "screened hybrid": 2.17, "r²SCAN+rVV10": 1.8, "r²SCAN+rVV10 with spin–orbit coupling": 1.68}, "below_the_conduction_band_eV": {"HSE06": -0.33, "screened hybrid": -0.27, "r²SCAN+rVV10": -0.62, "r²SCAN+rVV10 with spin–orbit coupling": -0.65}, "notes_on_the_results": {"caution": ["In HSE06 and the screened hybrid the perfect sheet's own level for trapped electrons is deeper than this one or within 0.2 eV of it, so in this step the defect holds them little better, if at all."]}}], "agreement_of_the_methods": "HSE06, r²SCAN+rVV10 and rev-vdW-DF2 agree on the sign of the formation energy from the elements, and span 1.20 eV, or 42% of the largest. HSE06, screened hybrid, r²SCAN+rVV10 and rev-vdW-DF2 agree on its charge at mid-gap. From the vacuum, the 4 functionals' (+1/0) levels span 0.04 eV, or 3% of HSE06's gap. From the vacuum, the 4 functionals' (0/-1) levels span 0.13 eV, or 8% of HSE06's gap. From the vacuum, the 3 functionals' (-1/-2) levels span 0.10 eV, or 6% of HSE06's gap.", "states": [{"charge": 1, "method": "HSE06", "net_spin_μB": 1, "structure": "One O lies 0.94 Å inwards and 0.15 Å sideways from a site of Te, with 3 Mo at 2.01 and 2.09 (×2) Å. One O lies 0.08 Å from the sheet's middle plane, in a hollow, with 3 Mo at 2.02 (×2) and 2.09 Å.", "largest_moments_μB": ["O 0.19", "Mo -0.17", "Mo 0.17", "Mo -0.17", "Mo 0.16", "Mo 0.15", "Te 0.15"], "Bader_charges_e": ["O -1.09", "O -1.12"], "one_electron_levels_in_the_gap_eV": {"HSE06": ["1.39: up, empty, 74% on Mo, 23% on Te", "1.48: up, empty, 79% on Mo, 20% on Te", "0.32: down, empty, 49% on Te, 33% on Mo, 18% on O", "1.40: down, empty, 72% on Mo, 24% on Te", "1.49: down, empty, 78% on Mo, 21% on Te"], "r²SCAN+rVV10 with spin–orbit coupling": ["0.00: empty", "0.91 (×2): empty", "0.98: empty"]}, "charge_correction_eV": 0.64, "nearest_atoms": ["O 0.00 -1.09 0.77", "O 0.00 1.09 0.03", "Mo 0.00 -2.86 -0.17", "Mo 1.63 -0.09 -0.06", "Mo -1.64 -0.08 -0.07", "Mo 0.00 3.17 -0.02", "Te -1.83 2.07 1.75", "Te 1.83 2.08 1.74", "Te 1.85 2.10 -1.79", "Te -1.84 2.10 -1.79", "Te 0.00 -0.98 -2.17", "Te 1.68 -3.91 1.70", "Te -1.68 -3.90 1.70", "Te -3.42 -0.96 1.77", "Te 3.42 -0.97 1.77", "Mo -3.48 -2.94 -0.06", "Mo 3.48 -2.94 -0.06", "Mo -3.58 3.13 0.00", "Mo 3.59 3.14 0.00"]}, {"charge": 0, "method": "HSE06", "net_spin_μB": 0, "structure": "One O lies 0.93 Å inwards and 0.14 Å sideways from a site of Te, with 3 Mo at 1.99 and 2.12 (×2) Å. One O lies in the sheet's middle plane, in a hollow, with 3 Mo at 2.00 (×2) and 2.06 Å.", "Bader_charges_e": ["O -1.10", "O -1.18"], "one_electron_levels_in_the_gap_eV": {"HSE06": ["1.49: empty, 76% on Mo, 21% on Te"], "r²SCAN+rVV10 with spin–orbit coupling": ["0.97 (×2): empty"]}, "nearest_atoms": ["O 0.00 -1.08 0.78", "O 0.00 1.08 -0.04", "Mo 0.00 -2.84 -0.16", "Mo 1.64 -0.06 -0.10", "Mo -1.64 -0.06 -0.10", "Mo 0.00 3.15 -0.03", "Te -1.82 2.06 1.77", "Te 1.82 2.06 1.78", "Te -1.85 2.10 -1.83", "Te 1.85 2.10 -1.83", "Te 0.00 -1.01 -2.20", "Te 1.68 -3.90 1.70", "Te -1.68 -3.90 1.70", "Te 3.40 -0.94 1.75", "Te -3.40 -0.94 1.75", "Mo 3.48 -2.94 -0.06", "Mo -3.49 -2.94 -0.06", "Mo -3.57 3.11 -0.02", "Mo 3.57 3.11 -0.02"]}, {"charge": -1, "method": "HSE06", "net_spin_μB": 1, "structure": "One O lies 0.89 Å inwards and 0.22 Å sideways from a site of Te, with 3 Mo at 1.99, 2.09 and 2.12 Å. One O lies in the sheet's middle plane, in a hollow, with 3 Mo at 1.98 (×2) and 2.07 Å. Of the host's atoms, these have drawn together: Mo–Mo from 3.51 to 3.11 Å.", "largest_moments_μB": ["Mo 0.91", "Mo 0.73", "Mo -0.57", "Mo -0.12", "Mo -0.10", "Mo 0.08", "Mo 0.06"], "Bader_charges_e": ["O -1.11", "O -1.18"], "one_electron_levels_in_the_gap_eV": {"HSE06": ["0.06: up, filled, 51% on Te, 32% on Mo, 16% on O", "0.50: up, filled, 70% on Mo, 27% on Te", "0.02: down, filled, 47% on Mo, 42% on Te, 11% on O", "0.22: down, filled, 61% on Mo, 36% on Te"], "r²SCAN+rVV10 with spin–orbit coupling": ["0.05: filled", "0.18: filled", "0.62: filled"]}, "charge_correction_eV": 0.65, "nearest_atoms": ["O -0.02 -1.10 0.80", "O 0.02 1.10 -0.07", "Mo 1.58 -0.12 -0.13", "Mo 0.04 -2.83 -0.17", "Mo -1.62 -0.04 -0.11", "Mo 0.08 3.17 -0.05", "Te -1.74 2.08 1.77", "Te -1.77 2.13 -1.86", "Te 1.95 2.07 1.70", "Te 1.99 2.14 -1.79", "Te 0.02 -1.02 -2.24", "Te -1.62 -3.88 1.70", "Te 1.76 -3.85 1.68", "Te 3.50 -0.89 1.67", "Te -3.34 -0.92 1.75", "Mo -3.42 -2.92 -0.07", "Mo -3.48 3.14 -0.03", "Mo 3.59 -2.94 -0.08"], "next_states_found": [{"higher_by_eV": {"HSE06": 0.14}, "net_spin_μB": 1, "structure": "One O lies 0.97 Å inwards and 0.13 Å sideways from a site of Te, with 3 Mo at 1.97 and 2.12 (×2) Å. One O lies in the sheet's middle plane, in a hollow, with 3 Mo at 2.01 (×2) and 2.06 Å."}]}, {"charge": -2, "method": "HSE06", "net_spin_μB": 2, "structure": "One O lies 0.84 Å inwards and 0.23 Å sideways from a site of Te, with 3 Mo at 1.99 and 2.10 (×2) Å. One O lies in the sheet's middle plane, in a hollow, with 3 Mo at 1.97 (×2) and 2.08 Å. Of the host's atoms, these have drawn together: Mo–Mo from 3.51 to 3.11 Å and Mo–Mo from 3.51 to 3.13 Å (×2).", "largest_moments_μB": ["Mo 0.91", "Mo 0.91", "Mo 0.75", "Mo 0.75", "Mo -0.57", "Mo -0.57", "Mo -0.17"], "Bader_charges_e": ["O -1.11", "O -1.18"], "one_electron_levels_in_the_gap_eV": {"HSE06": ["0.13: up, filled, 55% on Te, 28% on Mo, 18% on O", "0.51: up, filled, 70% on Mo, 29% on Te", "0.55: up, filled, 69% on Mo, 25% on Te, 5% on O", "0.19: down, filled, 47% on Mo, 45% on Te, 8% on O", "0.30: down, filled, 60% on Mo, 38% on Te"], "r²SCAN+rVV10 with spin–orbit coupling": ["0.11: filled", "0.16: filled", "0.23: filled", "0.62: filled", "0.68: filled"]}, "charge_correction_eV": 2.61, "nearest_atoms": ["O 0.00 -1.11 0.84", "O 0.00 1.11 -0.08", "Mo -1.55 -0.10 -0.15", "Mo 1.55 -0.10 -0.15", "Mo 0.00 -2.82 -0.18", "Mo 0.00 3.19 -0.06", "Te -1.87 2.10 1.69", "Te 1.87 2.10 1.69", "Te -1.92 2.17 -1.81", "Te 1.92 2.17 -1.81", "Te 0.00 -1.02 -2.27", "Te 1.70 -3.84 1.68", "Te -1.70 -3.84 1.68", "Te 3.43 -0.87 1.67", "Te -3.43 -0.87 1.67", "Mo -3.51 -2.93 -0.08", "Mo 3.52 -2.93 -0.08"], "next_states_found": [{"higher_by_eV": {"HSE06": 0.01}, "net_spin_μB": 0, "structure": "One O lies 0.84 Å inwards and 0.24 Å sideways from a site of Te, with 3 Mo at 1.99 and 2.10 (×2) Å. One O lies in the sheet's middle plane, in a hollow, with 3 Mo at 1.97 (×2) and 2.08 Å. Of the host's atoms, these have drawn together: Mo–Mo from 3.51 to 3.11 Å and Mo–Mo from 3.51 to 3.13 Å (×2). Its moments are opposed (a broken-symmetry state), so this isn't a true gap between multiplets."}, {"higher_by_eV": {"HSE06": 0.62}, "net_spin_μB": 0, "structure": "One O lies 0.88 Å inwards and 0.26 Å sideways from a site of Te, with 3 Mo at 1.97, 2.09 and 2.12 Å. One O lies in the sheet's middle plane, in a hollow, with 3 Mo at 1.98 (×2) and 2.07 Å. Of the host's atoms, these have drawn together: Mo–Mo from 3.51 to 3.09 Å."}]}], "lowest_neutral_shapes_of_the_search": [{"method": "r²SCAN+rVV10, roughly, in the small cell", "above_the_lowest_eV": 0.0, "net_spin_μB": 0, "structure": "One O lies 0.90 Å inwards and 0.14 Å sideways from a site of Te, with 3 Mo at 2.00 and 2.13 (×2) Å. One O lies 0.06 Å from the sheet's middle plane, in a hollow, with 3 Mo at 2.00 (×2) and 2.07 Å."}, {"method": "r²SCAN+rVV10, roughly, in the small cell", "above_the_lowest_eV": 0.65, "net_spin_μB": 0, "structure": "One O lies 0.88 Å inwards and 0.22 Å sideways from a site of Te, with 3 Mo at 2.02 (×2) and 2.07 Å. One O lies 0.04 Å beyond the sheet's outer plane of atoms, bridging two atoms, with 1 Te at 1.93 Å and 1 Mo at 2.02 Å. Of the host's atoms, these have drawn together: Mo–Mo from 3.54 to 3.06 Å and Mo–Mo from 3.54 to 3.14 Å. Of the host's atoms, these have drawn apart: Mo–Te from 2.72 to 3.42 Å."}, {"method": "r²SCAN+rVV10, roughly, in the small cell", "above_the_lowest_eV": 0.98, "net_spin_μB": 0, "structure": "One O lies 0.90 Å inwards and 0.22 Å sideways from a site of Te, with 3 Mo at 2.02 and 2.04 (×2) Å. One O lies 1.00 Å from the sheet's middle plane, in a hollow, with 1 Te at 1.99 Å and 2 Mo at 2.06 and 2.22 Å. Of the host's atoms, these have drawn together: Mo–Mo from 3.54 to 3.06 Å, Mo–Mo from 3.54 to 3.07 Å and Mo–Mo from 3.54 to 3.13 Å. Of the host's atoms, these have drawn apart: Mo–Te from 2.72 to 3.53 Å."}, {"method": "r²SCAN+rVV10, roughly, in the small cell", "above_the_lowest_eV": 1.05, "net_spin_μB": 0, "structure": "One Te lies 0.85 Å outwards and 0.71 Å sideways from a site of Te, with 1 O at 1.98 Å, 3 Mo at 2.81 and 3.45 (×2) Å and 2 Te at 3.17 and 3.20 Å. One O lies 1.06 Å inwards and 0.06 Å sideways from a site of Te, with 3 Mo at 2.01, 2.03 and 2.12 Å. One O lies 0.24 Å inwards and 0.93 Å sideways from a site of Te, with 1 Te at 1.98 Å and 2 Mo at 2.12 Å. Those two sites are 3.58 Å apart, one above the other. Of the host's atoms, these have drawn together: Mo–Mo from 3.54 to 3.06 Å."}], "run_times": ["r²SCAN+rVV10 single point in our DFT code (36 atoms): 14 s on 4 vCPUs (AMD EPYC).", "r²SCAN+rVV10 rough relaxations of the search, up to eight in turn, in our DFT code, 16 runs (37 atoms): 59 to 1,714 s each on 4 vCPUs (AMD EPYC, Intel Xeon).", "relaxations with a learned potential, and not DFT (37 atoms): 10 s on one shared H100.", "relaxations with the learned potential PET-MAD, and not DFT (37 atoms): 80 s on 16 vCPUs (Intel Xeon).", "r²SCAN+rVV10 single point in our DFT code, 7 runs (108 to 109 atoms): 46 to 192 s each on 16 vCPUs (AMD EPYC).", "r²SCAN+rVV10 relaxation in our DFT code, 11 runs (109 atoms): 125 to 547 s each on 16 vCPUs (AMD EPYC, AMD EPYC 9755, Intel Xeon).", "HSE06 single point in our DFT code (108 atoms): 408 s on 16 vCPUs (AMD EPYC).", "HSE06 relaxation in our DFT code (109 atoms): 31 s on one H200.", "HSE06 relaxation in our DFT code, 4 runs (109 atoms): 16 to 45 s each on one H100.", "HSE06 relaxation in our DFT code, 9 runs (109 atoms): 800 to 4,266 s each on 16 vCPUs (AMD EPYC, Intel Xeon).", "HSE06 search for a lower electronic state in our DFT code, 5 runs (109 atoms): 88 to 317 s each on one H100.", "r²SCAN+rVV10 search for a lower electronic state in our DFT code, in which at least one calculation stopped for want of memory, 3 runs (109 atoms): 290 to 648 s each on 16 vCPUs (AMD EPYC, Intel Xeon).", "r²SCAN+rVV10 search for a lower electronic state in our DFT code, 2 runs (109 atoms): 37 to 198 s each on one H100.", "screened hybrid single point in our DFT code (108 atoms): 43 s on one H200.", "screened hybrid single point with a search for a lower electronic state in our DFT code, 4 runs (109 atoms): 66 to 195 s each on one H100.", "rev-vdW-DF2 single point in our DFT code (108 atoms): 52 s on 16 vCPUs (AMD EPYC).", "rev-vdW-DF2 relaxation with a search for a lower electronic state in our DFT code, 5 runs (109 atoms): 118 to 525 s each on 16 vCPUs (AMD EPYC, Intel Xeon).", "r²SCAN+rVV10 spin–orbit single point in our DFT code (108 atoms): 17 s on one H100.", "r²SCAN+rVV10 spin–orbit single point with a search for a lower electronic state in our DFT code, 3 runs (109 atoms): 30 to 87 s each on one H100.", "r²SCAN+rVV10 search for a lower electronic state in our DFT code, 4 runs (109 atoms): 492 to 734 s each on 16 vCPUs (AMD EPYC, Intel Xeon).", "screened hybrid single point with a search for a lower electronic state in our DFT code (109 atoms): 205 s on one H200.", "r²SCAN+rVV10 spin–orbit single point with a search for a lower electronic state in our DFT code, 2 runs (109 atoms): 26 to 65 s each on one H200.", "r²SCAN+rVV10 search for a lower electronic state in our DFT code (109 atoms): 27 s on one H200."]}